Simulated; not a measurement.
{"material": "amorphous CaO on GaAs", "family": "amorphous insulators on silicon, germanium and other cubic channels", "design": {"channel": "GaAs", "host": "Ca", "guest": null, "share": 0.1, "nitrogen": 0}, "what": "one periodic stack of amorphous CaO and GaAs(001), with two interfaces", "formula": "Ca71Ga48As40O83", "method": "A stack is periodic, with two abrupt interfaces on GaAs(001), and has no native oxide, interlayer, hydrogen or fixed charge. Both of the channel's faces end in Ga. The insulator has just enough extra anions to take the electrons of the faces' cut bonds. The insulator was melted and quenched between the faces by the learned potential PET-MAD, with every mass set to 25 u, under restraints that keep the channel whole, its back bonds free of anions, the anions apart and the film unpolarised. Then r²SCAN relaxed it for up to about eight steps at one k-point, with the channel's inner planes held, and lined up the two sides by the potentials at their atoms. The insulator's edges are medians over 6 cells of the glass alone, which PET-MAD quenched and r²SCAN relaxed. They are from PBE0 with 1/ε∞ of exact exchange, in one snapshot of PET-MAD's zero-point and 300 K vibrations. The channel's edges are HSE06's at r²SCAN's lattice, with the valence edge raised as spin–orbit coupling raises r²SCAN's. The code is our DFT code, but for the channel's lattice and spin–orbit shift and the glass's ε∞, which are VASP's.", "check_against_measurements": {"summary": "This method failed its check, against internal photoemission from one group on 12 channels and photoemission from seven groups on silicon. Between channels, a change in the insulator's conduction edge over the channel's valence edge was 0.68 eV off (root mean square), where 0.5 was allowed and predicting no change gives 0.70. A change of insulator was 0.69 eV off for electrons, against 0.64, and 0.87 for holes, against 0.92. Without silica, both were about twice as far off as predicting no change. Against internal photoemission, the conduction edges of insulators other than silica lay 0.5 eV too low on silicon, on average, and 0.5 eV too high on germanium. Barriers for holes were 0.7 eV too high on average, and Al₂O₃'s and HfO₂'s on silicon 0.9 to 2.3 eV too high. Nine of the alloy channels weren't compared, SiGe among them. The channel's gap, which the barrier for electrons subtracts, is unchecked, as are the density, the permittivity and the bonds.", "properties": {}}, "caveats": ["The potential feels no long-range field, and it sets where the ions near the interface end up, and so the interface's dipole. Melting eight pairs again in r²SCAN moved their mean barriers by up to 0.7 eV, and the standard errors leave that out.", "A stack has a gap if r²SCAN gives it over 0.3 eV at its one k-point. The others are averaged in, and the mean is unsound if they are the majority.", "By our own rule, a cell is partly crystallised if its cations' strongest Bragg peak is over half a perfect crystal's. Glassy ones have 0.15 to 0.4 of it, and some lie between.", "The hybrid's gaps of these glasses can miss those of real films by about 2 eV either way. Silica's is 9.9 eV against a measured 8.9 (Afanas'ev and Stesmans, 2000)."], "this_stack": {"electron_barrier_ev": 1.38, "hole_barrier_ev": 2.156, "r2scan_gap_at_one_k_point_ev": 1.824}, "mean_of_all_stacks": {"electron_barrier_ev": 1.295, "hole_barrier_ev": 2.241, "percent_with_a_gap": 100.0}, "partly_crystallised": false, "strongest_bragg_peak_of_the_cations": 0.193, "mean_atom_of_the_channel_faces": {"bonds_to_insulator_anions": 2.0, "bonds_to_insulator_cations": 0.0, "bonds_along_the_face": 0.0, "share_with_under_four_bonds": 0.0}, "largest_force_left_ev_angstrom": 0.063, "quench_ps": 13.8, "structure_from_learned_potential": {"lattice_angstrom": [[11.336, 0.0, 0.0], [0.0, 11.336, 0.0], [0.0, 0.0, 36.867]], "sites_fractional": [["Ga", 0.0246, 0.0044, 0.3851], ["Ga", 0.2331, 0.2163, 0.383], ["Ga", 0.9938, 0.4648, 0.3872], ["Ga", 0.2676, 0.7707, 0.3904], ["Ga", 0.4852, 0.9795, 0.3862], ["Ga", 0.7789, 0.2777, 0.38], ["Ga", 0.5352, 0.5185, 0.3877], ["Ga", 0.7384, 0.7375, 0.3822], ["As", 0.1287, 0.3654, 0.346], ["As", 0.382, 0.1202, 0.346], ["As", 0.132, 0.8698, 0.3461], ["As", 0.3755, 0.6228, 0.3517], ["As", 0.6314, 0.3826, 0.3447], ["As", 0.8797, 0.1181, 0.3469], ["As", 0.6237, 0.8747, 0.3457], ["As", 0.8839, 0.6189, 0.3485], ["Ga", 0.0005, 0.2475, 0.3071], ["Ga", 0.2517, 0.9992, 0.3072], ["Ga", 0.0009, 0.7485, 0.3083], ["Ga", 0.2512, 0.5013, 0.3092], ["Ga", 0.5029, 0.2525, 0.3077], ["Ga", 0.7493, 0.0, 0.3074], ["Ga", 0.4961, 0.7471, 0.3086], ["Ga", 0.7555, 0.5058, 0.3069], ["As", 0.125, 0.125, 0.2691], ["As", 0.375, 0.375, 0.2691], ["As", 0.125, 0.625, 0.2691], ["As", 0.375, 0.875, 0.2691], ["As", 0.625, 0.125, 0.2691], ["As", 0.875, 0.375, 0.2691], ["As", 0.625, 0.625, 0.2691], ["As", 0.875, 0.875, 0.2691], ["Ga", 0.0, 0.0, 0.2306], ["Ga", 0.25, 0.25, 0.2306], ["Ga", 0.0, 0.5, 0.2306], ["Ga", 0.25, 0.75, 0.2306], ["Ga", 0.5, 0.0, 0.2306], ["Ga", 0.75, 0.25, 0.2306], ["Ga", 0.5, 0.5, 0.2306], ["Ga", 0.75, 0.75, 0.2306], ["As", 0.125, 0.375, 0.1922], ["As", 0.375, 0.125, 0.1922], ["As", 0.125, 0.875, 0.1922], ["As", 0.375, 0.625, 0.1922], ["As", 0.625, 0.375, 0.1922], ["As", 0.875, 0.125, 0.1922], ["As", 0.625, 0.875, 0.1922], ["As", 0.875, 0.625, 0.1922], ["Ga", 0.0, 0.25, 0.1537], ["Ga", 0.25, 0.0, 0.1537], ["Ga", 0.0, 0.75, 0.1537], ["Ga", 0.25, 0.5, 0.1537], ["Ga", 0.5, 0.25, 0.1537], ["Ga", 0.75, 0.0, 0.1537], ["Ga", 0.5, 0.75, 0.1537], ["Ga", 0.75, 0.5, 0.1537], ["As", 0.125, 0.125, 0.1153], ["As", 0.375, 0.375, 0.1153], ["As", 0.125, 0.625, 0.1153], ["As", 0.375, 0.875, 0.1153], ["As", 0.625, 0.125, 0.1153], ["As", 0.875, 0.375, 0.1153], ["As", 0.625, 0.625, 0.1153], ["As", 0.875, 0.875, 0.1153], ["Ga", 0.0005, 0.0014, 0.074], ["Ga", 0.2482, 0.2523, 0.0753], ["Ga", 0.0049, 0.4957, 0.0767], ["Ga", 0.2429, 0.7595, 0.0763], ["Ga", 0.4928, 0.0088, 0.0778], ["Ga", 0.7492, 0.2513, 0.0772], ["Ga", 0.5038, 0.5004, 0.0763], ["Ga", 0.7524, 0.7488, 0.0775], ["As", 0.1275, 0.3756, 0.0346], ["As", 0.382, 0.1397, 0.0356], ["As", 0.1377, 0.8946, 0.0324], ["As", 0.3731, 0.6312, 0.0415], ["As", 0.6431, 0.3858, 0.037], ["As", 0.8687, 0.131, 0.0361], ["As", 0.6226, 0.8832, 0.0423], ["As", 0.8872, 0.6282, 0.0386], ["Ga", 0.9885, 0.2604, 0.9949], ["Ga", 0.2989, 0.0099, 0.9885], ["Ga", 0.0326, 0.7356, 0.0008], ["Ga", 0.2471, 0.525, 0.0003], ["Ga", 0.5254, 0.2591, 0.9988], ["Ga", 0.7093, 0.029, 0.0014], ["Ga", 0.4806, 0.776, 0.0063], ["Ga", 0.8004, 0.4805, 0.9971], ["O", 0.4856, 0.6745, 0.4897], ["Ca", 0.2, 0.9623, 0.449], ["Ca", 0.6312, 0.0672, 0.4959], ["Ca", 0.7704, 0.3322, 0.4654], ["Ca", 0.0968, 0.4839, 0.9367], ["Ca", 0.0121, 0.1835, 0.9007], ["Ca", 0.6481, 0.2592, 0.9194], ["O", 0.896, 0.5711, 0.6654], ["Ca", 0.5013, 0.2135, 0.8333], ["Ca", 0.0806, 0.517, 0.484], ["Ca", 0.1723, 0.0052, 0.5332], ["O", 0.1424, 0.6384, 0.9791], ["O", 0.5605, 0.4072, 0.8078], ["O", 0.6109, 0.1349, 0.978], ["O", 0.9126, 0.0361, 0.598], ["O", 0.2427, 0.0925, 0.5887], ["O", 0.3627, 0.9013, 0.8091], ["O", 0.914, 0.7976, 0.7138], ["O", 0.4562, 0.6501, 0.8974], ["Ca", 0.886, 0.1023, 0.5406], ["O", 0.7324, 0.9445, 0.9589], ["O", 0.124, 0.1184, 0.4044], ["Ca", 0.6104, 0.4524, 0.7514], ["Ca", 0.8424, 0.4603, 0.9104], ["O", 0.1978, 0.8395, 0.5683], ["Ca", 0.5124, 0.7251, 0.6255], ["Ca", 0.6075, 0.1799, 0.6715], ["Ca", 0.4738, 0.8556, 0.4628], ["O", 0.0432, 0.7435, 0.6203], ["Ca", 0.2017, 0.2988, 0.8501], ["Ca", 0.2381, 0.0529, 0.8008], ["O", 0.6896, 0.4942, 0.4928], ["Ca", 0.3272, 0.7015, 0.9395], ["O", 0.9855, 0.9334, 0.528], ["O", 0.2996, 0.4915, 0.9542], ["O", 0.9436, 0.7839, 0.962], ["O", 0.1962, 0.7375, 0.7153], ["O", 0.1862, 0.4382, 0.6068], ["O", 0.4853, 0.4458, 0.4288], ["Ca", 0.2425, 0.4618, 0.6902], ["O", 0.6091, 0.2871, 0.7216], ["Ca", 0.9086, 0.1296, 0.6503], ["O", 0.8834, 0.5956, 0.5748], ["Ca", 0.0303, 0.5094, 0.7673], ["O", 0.3874, 0.8757, 0.9772], ["O", 0.4228, 0.7333, 0.5704], ["O", 0.8874, 0.3616, 0.408], ["O", 0.1598, 0.6037, 0.5378], ["O", 0.1948, 0.7547, 0.4343], ["O", 0.4103, 0.9006, 0.6411], ["O", 0.6738, 0.7948, 0.5947], ["Ca", 0.1464, 0.2463, 0.6263], ["O", 0.9128, 0.3888, 0.9716], ["Ca", 0.2395, 0.4298, 0.5476], ["Ca", 0.4101, 0.2539, 0.7251], ["O", 0.515, 0.2392, 0.4901], ["O", 0.8925, 0.165, 0.7146], ["Ca", 0.9881, 0.4867, 0.6146], ["Ca", 0.7312, 0.1766, 0.7554], ["O", 0.1402, 0.3299, 0.9057], ["O", 0.7943, 0.8042, 0.4239], ["O", 0.3642, 0.5871, 0.6475], ["Ca", 0.9329, 0.9821, 0.9588], ["O", 0.3265, 0.9215, 0.4981], ["O", 0.3983, 0.4806, 0.7334], ["Ca", 0.3596, 0.1096, 0.6433], ["Ca", 0.5609, 0.9094, 0.6893], ["O", 0.4415, 0.0774, 0.6997], ["O", 0.2955, 0.2878, 0.6693], ["Ca", 0.5451, 0.2491, 0.5606], ["O", 0.1484, 0.4317, 0.8091], ["O", 0.6616, 0.8616, 0.494], ["O", 0.7461, 0.552, 0.9559], ["Ca", 0.3256, 0.2971, 0.9278], ["Ca", 0.5113, 0.2406, 0.4273], ["O", 0.1123, 0.07, 0.662], ["O", 0.5538, 0.0234, 0.4297], ["O", 0.7016, 0.1821, 0.8159], ["Ca", 0.8691, 0.8824, 0.4834], ["Ca", 0.0946, 0.1702, 0.7161], ["Ca", 0.395, 0.4037, 0.6208], ["Ca", 0.4854, 0.5005, 0.8583], ["Ca", 0.0208, 0.7435, 0.5499], ["Ca", 0.3798, 0.7701, 0.8557], ["O", 0.6657, 0.9959, 0.7415], ["Ca", 0.1932, 0.9893, 0.8974], ["O", 0.2185, 0.7887, 0.8937], ["O", 0.0978, 0.6901, 0.7922], ["Ca", 0.275, 0.9229, 0.7002], ["O", 0.9908, 0.9446, 0.4305], ["O", 0.3146, 0.0753, 0.9429], ["Ca", 0.7189, 0.9863, 0.5997], ["Ca", 0.0035, 0.191, 0.4574], ["Ca", 0.9979, 0.7254, 0.4291], ["O", 0.7025, 0.2153, 0.4186], ["O", 0.6319, 0.6357, 0.4035], ["Ca", 0.4817, 0.9877, 0.764], ["Ca", 0.3077, 0.728, 0.5188], ["O", 0.823, 0.098, 0.477], ["Ca", 0.3099, 0.2375, 0.483], ["Ca", 0.2366, 0.6633, 0.6003], ["O", 0.3866, 0.3303, 0.8684], ["O", 0.6855, 0.108, 0.552], ["Ca", 0.1482, 0.5963, 0.8421], ["O", 0.5494, 0.7029, 0.9688], ["Ca", 0.7572, 0.0196, 0.4218], ["Ca", 0.7816, 0.6519, 0.7095], ["Ca", 0.0207, 0.7681, 0.9056], ["Ca", 0.9041, 0.3864, 0.6967], ["Ca", 0.2844, 0.4707, 0.4266], ["Ca", 0.0437, 0.7029, 0.6783], ["O", 0.3088, 0.2712, 0.4229], ["O", 0.9902, 0.9711, 0.9028], ["O", 0.0811, 0.5321, 0.4227], ["O", 0.4251, 0.8327, 0.7311], ["Ca", 0.8308, 0.7064, 0.6198], ["O", 0.2676, 0.4308, 0.4853], ["Ca", 0.7431, 0.7464, 0.9706], ["Ca", 0.7635, 0.0842, 0.8629], ["O", 0.9628, 0.311, 0.6405], ["Ca", 0.0563, 0.8314, 0.7539], ["O", 0.3678, 0.8896, 0.4072], ["O", 0.5037, 0.3345, 0.9557], ["O", 0.3475, 0.6117, 0.8208], ["O", 0.8299, 0.2556, 0.8863], ["Ca", 0.3445, 0.4345, 0.7907], ["O", 0.5091, 0.2271, 0.6207], ["O", 0.0856, 0.3964, 0.7201], ["O", 0.1536, 0.1261, 0.4864], ["O", 0.7234, 0.0256, 0.6598], ["Ca", 0.4893, 0.4678, 0.4954], ["O", 0.0278, 0.1543, 0.9612], ["O", 0.4294, 0.4089, 0.5579], ["O", 0.1567, 0.0044, 0.7468], ["O", 0.6569, 0.4376, 0.8879], ["Ca", 0.5509, 0.531, 0.9393], ["O", 0.3754, 0.1932, 0.7844], ["O", 0.9333, 0.6765, 0.4872], ["Ca", 0.8247, 0.9719, 0.7099], ["Ca", 0.8541, 0.5214, 0.5218], ["O", 0.6115, 0.7076, 0.6819], ["O", 0.8133, 0.4924, 0.7471], ["Ca", 0.3004, 0.7417, 0.774], ["Ca", 0.596, 0.74, 0.5404], ["O", 0.9992, 0.5766, 0.8918], ["Ca", 0.6794, 0.6678, 0.4621], ["Ca", 0.4262, 0.6574, 0.7018], ["Ca", 0.3669, 0.9215, 0.5813], ["O", 0.9466, 0.3623, 0.4941], ["Ca", 0.529, 0.0002, 0.9375], ["Ca", 0.087, 0.9462, 0.6111], ["O", 0.5882, 0.1003, 0.8889], ["Ca", 0.7355, 0.3626, 0.8358], ["O", 0.1563, 0.1115, 0.8531]]}, "structure_after_r2scan": {"lattice_angstrom": [[11.336, 0.0, 0.0], [0.0, 11.336, 0.0], [0.0, 0.0, 36.867]], "sites_fractional": [["Ga", 0.0126, 0.0059, 0.3842], ["Ga", 0.23, 0.2074, 0.3827], ["Ga", 0.9917, 0.459, 0.3866], ["Ga", 0.2554, 0.7679, 0.3887], ["Ga", 0.4799, 0.9708, 0.3867], ["Ga", 0.7755, 0.2743, 0.3812], ["Ga", 0.525, 0.5117, 0.3873], ["Ga", 0.7318, 0.7287, 0.3832], ["As", 0.1293, 0.3616, 0.3459], ["As", 0.3811, 0.1149, 0.3457], ["As", 0.1236, 0.8702, 0.3455], ["As", 0.3693, 0.6204, 0.3513], ["As", 0.6282, 0.3788, 0.3451], ["As", 0.8743, 0.1196, 0.3456], ["As", 0.623, 0.871, 0.3463], ["As", 0.8805, 0.6147, 0.3487], ["Ga", 0.999, 0.2461, 0.3071], ["Ga", 0.2488, 0.9966, 0.3072], ["Ga", 0.9967, 0.7451, 0.3082], ["Ga", 0.2492, 0.4989, 0.309], ["Ga", 0.5008, 0.2499, 0.3079], ["Ga", 0.7468, 0.9975, 0.3074], ["Ga", 0.4941, 0.7447, 0.309], ["Ga", 0.7523, 0.5023, 0.3072], ["As", 0.125, 0.125, 0.2691], ["As", 0.375, 0.375, 0.2691], ["As", 0.125, 0.625, 0.2691], ["As", 0.375, 0.875, 0.2691], ["As", 0.625, 0.125, 0.2691], ["As", 0.875, 0.375, 0.2691], ["As", 0.625, 0.625, 0.2691], ["As", 0.875, 0.875, 0.2691], ["Ga", 0.0, 0.0, 0.2306], ["Ga", 0.25, 0.25, 0.2306], ["Ga", 0.0, 0.5, 0.2306], ["Ga", 0.25, 0.75, 0.2306], ["Ga", 0.5, 0.0, 0.2306], ["Ga", 0.75, 0.25, 0.2306], ["Ga", 0.5, 0.5, 0.2306], ["Ga", 0.75, 0.75, 0.2306], ["As", 0.125, 0.375, 0.1922], ["As", 0.375, 0.125, 0.1922], ["As", 0.125, 0.875, 0.1922], ["As", 0.375, 0.625, 0.1922], ["As", 0.625, 0.375, 0.1922], ["As", 0.875, 0.125, 0.1922], ["As", 0.625, 0.875, 0.1922], ["As", 0.875, 0.625, 0.1922], ["Ga", 0.0, 0.25, 0.1537], ["Ga", 0.25, 0.0, 0.1537], ["Ga", 0.0, 0.75, 0.1537], ["Ga", 0.25, 0.5, 0.1537], ["Ga", 0.5, 0.25, 0.1537], ["Ga", 0.75, 0.0, 0.1537], ["Ga", 0.5, 0.75, 0.1537], ["Ga", 0.75, 0.5, 0.1537], ["As", 0.125, 0.125, 0.1153], ["As", 0.375, 0.375, 0.1153], ["As", 0.125, 0.625, 0.1153], ["As", 0.375, 0.875, 0.1153], ["As", 0.625, 0.125, 0.1153], ["As", 0.875, 0.375, 0.1153], ["As", 0.625, 0.625, 0.1153], ["As", 0.875, 0.875, 0.1153], ["Ga", 0.9984, 0.0026, 0.0741], ["Ga", 0.2466, 0.2527, 0.0757], ["Ga", 0.0032, 0.4961, 0.0765], ["Ga", 0.2426, 0.7591, 0.0762], ["Ga", 0.4915, 0.0093, 0.0781], ["Ga", 0.7478, 0.2519, 0.077], ["Ga", 0.5029, 0.5006, 0.0764], ["Ga", 0.7516, 0.7488, 0.0776], ["As", 0.1216, 0.3715, 0.0349], ["As", 0.3782, 0.1381, 0.0366], ["As", 0.1335, 0.8932, 0.0329], ["As", 0.37, 0.6279, 0.0412], ["As", 0.6392, 0.3848, 0.0371], ["As", 0.8632, 0.1277, 0.0359], ["As", 0.6176, 0.8795, 0.0429], ["As", 0.8818, 0.6264, 0.0386], ["Ga", 0.9815, 0.2562, 0.9944], ["Ga", 0.2889, 0.0072, 0.9908], ["Ga", 0.0245, 0.7363, 0.0009], ["Ga", 0.2382, 0.5219, 0.0012], ["Ga", 0.5184, 0.2574, 0.9995], ["Ga", 0.6992, 0.0261, 0.0018], ["Ga", 0.4755, 0.7744, 0.006], ["Ga", 0.7941, 0.4778, 0.9969], ["O", 0.4614, 0.653, 0.4893], ["Ca", 0.1914, 0.9577, 0.4473], ["Ca", 0.6024, 0.0408, 0.4968], ["Ca", 0.7386, 0.2976, 0.4733], ["Ca", 0.0812, 0.4864, 0.9377], ["Ca", 0.9931, 0.1864, 0.9004], ["Ca", 0.6261, 0.2579, 0.9183], ["O", 0.868, 0.5476, 0.6644], ["Ca", 0.4819, 0.2003, 0.8339], ["Ca", 0.0624, 0.4912, 0.4834], ["Ca", 0.1517, 0.9857, 0.5326], ["O", 0.1345, 0.6366, 0.9809], ["O", 0.5323, 0.3969, 0.8076], ["O", 0.6028, 0.1336, 0.9785], ["O", 0.8791, 0.9984, 0.6003], ["O", 0.2143, 0.0662, 0.5901], ["O", 0.3269, 0.8851, 0.81], ["O", 0.8803, 0.7743, 0.7134], ["O", 0.4318, 0.6428, 0.8979], ["Ca", 0.8536, 0.0685, 0.5437], ["O", 0.7207, 0.9407, 0.9596], ["O", 0.1214, 0.1096, 0.4036], ["Ca", 0.5788, 0.435, 0.7501], ["Ca", 0.8246, 0.4577, 0.9094], ["O", 0.1759, 0.8169, 0.5666], ["Ca", 0.4868, 0.6975, 0.6266], ["Ca", 0.5783, 0.1541, 0.6743], ["Ca", 0.4564, 0.8324, 0.4618], ["O", 0.023, 0.7205, 0.6203], ["Ca", 0.1903, 0.2887, 0.8517], ["Ca", 0.2059, 0.0383, 0.8033], ["O", 0.668, 0.4773, 0.4961], ["Ca", 0.3118, 0.7019, 0.9417], ["O", 0.9651, 0.9131, 0.5279], ["O", 0.2864, 0.4884, 0.9549], ["O", 0.9363, 0.7847, 0.9619], ["O", 0.1621, 0.7202, 0.7164], ["O", 0.1581, 0.4085, 0.6064], ["O", 0.4767, 0.4362, 0.4281], ["Ca", 0.2099, 0.4345, 0.6902], ["O", 0.5762, 0.2659, 0.7231], ["Ca", 0.8779, 0.0993, 0.6512], ["O", 0.8657, 0.5723, 0.5744], ["Ca", 0.9997, 0.483, 0.7673], ["O", 0.3796, 0.8756, 0.9788], ["O", 0.3988, 0.708, 0.5707], ["O", 0.8879, 0.355, 0.4069], ["O", 0.1402, 0.5793, 0.5374], ["O", 0.1778, 0.7585, 0.432], ["O", 0.3902, 0.8775, 0.6407], ["O", 0.6482, 0.7645, 0.5955], ["Ca", 0.1172, 0.2178, 0.6271], ["O", 0.9078, 0.3872, 0.972], ["Ca", 0.2148, 0.4033, 0.5475], ["Ca", 0.3778, 0.2324, 0.7264], ["O", 0.5117, 0.2282, 0.489], ["O", 0.8578, 0.1429, 0.7146], ["Ca", 0.9611, 0.4582, 0.6145], ["Ca", 0.7013, 0.1591, 0.7571], ["O", 0.1238, 0.333, 0.9057], ["O", 0.7876, 0.7877, 0.4259], ["O", 0.332, 0.563, 0.6476], ["Ca", 0.917, 0.9819, 0.9582], ["O", 0.3147, 0.9068, 0.4982], ["O", 0.3636, 0.4582, 0.7333], ["Ca", 0.3343, 0.084, 0.6439], ["Ca", 0.5261, 0.8838, 0.6912], ["O", 0.4073, 0.0542, 0.7014], ["O", 0.266, 0.2627, 0.6693], ["Ca", 0.5251, 0.2267, 0.5639], ["O", 0.1234, 0.4107, 0.8089], ["O", 0.6412, 0.8345, 0.4943], ["O", 0.7335, 0.5469, 0.9564], ["Ca", 0.3087, 0.2946, 0.9301], ["Ca", 0.5061, 0.2304, 0.4258], ["O", 0.0815, 0.0422, 0.6635], ["O", 0.5443, 0.013, 0.4309], ["O", 0.6833, 0.1738, 0.8174], ["Ca", 0.8449, 0.8615, 0.4839], ["Ca", 0.0586, 0.1467, 0.7171], ["Ca", 0.3636, 0.3777, 0.6218], ["Ca", 0.4622, 0.4932, 0.8588], ["Ca", 0.0016, 0.7206, 0.5487], ["Ca", 0.3472, 0.7606, 0.8573], ["O", 0.6321, 0.9785, 0.7439], ["Ca", 0.1733, 0.9923, 0.9026], ["O", 0.1983, 0.7943, 0.8983], ["O", 0.0612, 0.6662, 0.7921], ["Ca", 0.2381, 0.9068, 0.7027], ["O", 0.9631, 0.9597, 0.4297], ["O", 0.3025, 0.0755, 0.9456], ["Ca", 0.682, 0.9566, 0.6027], ["Ca", 0.9837, 0.1691, 0.4591], ["Ca", 0.9863, 0.711, 0.4299], ["O", 0.7007, 0.2066, 0.4192], ["O", 0.6183, 0.6318, 0.403], ["Ca", 0.4463, 0.9708, 0.765], ["Ca", 0.286, 0.7091, 0.5189], ["O", 0.794, 0.08, 0.4811], ["Ca", 0.301, 0.2185, 0.4827], ["Ca", 0.211, 0.6388, 0.5997], ["O", 0.3742, 0.3182, 0.8707], ["O", 0.6513, 0.0761, 0.5543], ["Ca", 0.1155, 0.5744, 0.8419], ["O", 0.5405, 0.7059, 0.967], ["Ca", 0.7499, 0.0106, 0.4225], ["Ca", 0.7505, 0.6269, 0.7082], ["Ca", 0.0003, 0.7705, 0.9037], ["Ca", 0.8712, 0.3607, 0.6963], ["Ca", 0.2762, 0.4551, 0.4271], ["Ca", 0.0142, 0.6813, 0.6784], ["O", 0.3055, 0.2567, 0.4234], ["O", 0.9605, 0.9737, 0.901], ["O", 0.0759, 0.5252, 0.4233], ["O", 0.3894, 0.813, 0.7327], ["Ca", 0.8132, 0.6861, 0.6181], ["O", 0.2522, 0.4092, 0.4854], ["Ca", 0.7345, 0.7424, 0.9705], ["Ca", 0.7504, 0.0775, 0.8649], ["O", 0.9315, 0.2818, 0.6403], ["Ca", 0.0202, 0.8081, 0.7544], ["O", 0.3605, 0.8809, 0.4061], ["O", 0.4896, 0.3333, 0.9569], ["O", 0.3143, 0.5981, 0.8224], ["O", 0.8101, 0.2558, 0.8868], ["Ca", 0.3194, 0.4229, 0.7912], ["O", 0.4834, 0.2023, 0.6226], ["O", 0.0524, 0.3686, 0.7199], ["O", 0.1417, 0.111, 0.4865], ["O", 0.6902, 0.9977, 0.662], ["Ca", 0.4694, 0.4477, 0.4971], ["O", 0.0202, 0.1504, 0.9603], ["O", 0.4036, 0.3801, 0.5587], ["O", 0.1206, 0.9838, 0.7496], ["O", 0.6368, 0.4378, 0.8873], ["Ca", 0.535, 0.5296, 0.9396], ["O", 0.3516, 0.1701, 0.7862], ["O", 0.9197, 0.6577, 0.4877], ["Ca", 0.7893, 0.9484, 0.7121], ["Ca", 0.8381, 0.5032, 0.5212], ["O", 0.574, 0.6815, 0.6848], ["O", 0.7838, 0.468, 0.7462], ["Ca", 0.2654, 0.7273, 0.7756], ["Ca", 0.5727, 0.7125, 0.5408], ["O", 0.9799, 0.5768, 0.8921], ["Ca", 0.6606, 0.645, 0.4624], ["Ca", 0.3847, 0.6381, 0.7024], ["Ca", 0.3452, 0.8971, 0.5813], ["O", 0.9254, 0.3405, 0.495], ["Ca", 0.5169, 0.995, 0.9392], ["Ca", 0.0626, 0.9212, 0.6109], ["O", 0.5733, 0.0926, 0.8897], ["Ca", 0.7111, 0.3572, 0.8349], ["O", 0.1388, 0.1061, 0.8565]]}, "definitions": "The barrier for holes is the channel's valence edge less the insulator's, and that for electrons is the insulator's conduction edge less the channel's. By our own rule, the glass's valence edge passes over one filled level for every 20 anions, which in oxides usually puts it 0.2 to 0.7 eV under the highest, and with nitrogen can put it further. Its conduction edge passes over up to as many empty levels that are spread over fewer than ten atoms.", "run_times": ["r²SCAN and HSE06 on the channel's crystal in our DFT code (8 atoms): 46 s on 16 vCPUs (Intel Xeon).", "melt, quench and vibrations of the glass with PET-MAD, 6 runs (112 atoms): 1,870 to 2,284 s each on 4 vCPUs (AMD EPYC).", "r²SCAN relaxation of the glass in our DFT code, 6 runs (112 atoms): 133 to 741 s each on 16 vCPUs (AMD EPYC).", "levels of the glass in our DFT code, once with HSE06 and twice with dielectric-dependent PBE0, 6 runs (112 atoms): 326 to 710 s each on 16 vCPUs (AMD EPYC, Intel Xeon).", "melt and quench of the insulator on the channel with PET-MAD, 10 runs (242 atoms): 567 to 1,224 s each on 16 vCPUs (AMD EPYC, Intel Xeon).", "r²SCAN relaxation of the stack in our DFT code, 10 runs (242 atoms): 323 to 1,012 s each on 16 vCPUs (AMD EPYC, Intel Xeon)."]}